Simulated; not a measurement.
{"formula": "K4Na2BiSb", "space_group": "P-6m2", "property": "effective masses", "method": {"name": "r²SCAN+rVV10 without spin–orbit coupling or phonons, as the bare bands' conductivity masses, averaged over each edge's carriers at 300 K", "program": "The DFT code and BoltzTraP2 26.3.1", "known_error": "In our tests on two lead chalcogenides, of whose gaps spin–orbit coupling takes much, masses without it were about four times the measured ones or more."}, "notes": ["A carrier's mass is the harmonic mean over directions.", "The distance to the next band is the least at one k-point, among the states within 0.1 eV of the edge.", "Spin–orbit coupling splits a degenerate valence top, and can make the holes' density-of-states mass lighter.", "The remaining notes are on the crystal's structure and ground state.", "The ground state's two gaps alone don't show whether spin–orbit coupling has inverted the bands.", "Without spin–orbit coupling, the gap in r²SCAN+rVV10 of a compound of Pb, Bi or Po can be far wider than the real one, as it is in PbTe and Bi₂Te₃.", "With spin–orbit coupling a gap in r²SCAN+rVV10 is usually too narrow, unless the bands are inverted, so it needn't be nearer the real one than the gap without."], "caution": "Some of these results are doubtful; see the notes after them.", "values": {"electron_mass_mₑ": 0.14, "electron_masses_by_direction_mₑ": {"in the ab plane": 0.13, "along c": 0.17}, "electron_density_of_states_mass_mₑ": 0.13, "effective_density_of_conduction_states_at_300_K_per_cm3": 1.2e+18, "conduction_bottom_at": "Γ", "distance_to_the_next_conduction_band_eV": 1.74, "hole_mass_mₑ": 1.9, "hole_masses_by_direction_mₑ": {"in the ab plane": 1.3, "along c": 26}, "hole_density_of_states_mass_mₑ": 3.5, "effective_density_of_valence_states_at_300_K_per_cm3": 1.6e+20, "valence_top_at": "Γ", "distance_to_the_next_valence_band_eV": 0.0}, "structure": {"cell": {"a": 5.633, "c": 10.993}, "sites": [["K", "2g", 0, 0, 0.3378], ["K", "2h", "1/3", "2/3", 0.1669], ["Na", "1e", "2/3", "1/3", 0], ["Na", "1f", "2/3", "1/3", 0.5], ["Bi", "1a", 0, 0, 0], ["Sb", "1d", "1/3", "2/3", 0.5]], "relaxed_in": "r²SCAN+rVV10", "starting_structure": "a calculated one from the Open Quantum Materials Database"}, "ground_state": {"method": "r²SCAN+rVV10", "program": "dft", "energy_above_hull_meV_per_atom": 1, "magnetic_order": "none"}, "notes_on_the_results": {"notes": ["Spin–orbit coupling, which is left out, takes much of HSE06's gap, so the real masses may be far from these, and even several times lighter.", "Two bands meet at the valence top, to within 5 meV.", "Spin–orbit coupling may invert these bands, which would make these masses false."]}, "run_times": {"this_property": ["r²SCAN+rVV10 single point with band energies, 3 runs (8 atoms, 108 k-points): from 25 s (bands at 30 k-points) to 27 s (bands at 53 k-points) on 4 vCPUs (Intel Xeon), summing to 78 s.", "r²SCAN+rVV10 single point with band energies, 3 runs (8 atoms, 108 k-points): from 14 s to 22 s (both of those: bands at 320 k-points) on 16 vCPUs (Intel Xeon), summing to 51 s.", "BoltzTraP2, band interpolation and Boltzmann transport (8 atoms, 6 bands, 223 irreducible k-points): 11 s on 4 vCPUs (Intel Xeon).", "Together these used 20 vCPU-minutes."]}}